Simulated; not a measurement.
{"formula": "As2TeSe2", "space_group": "R-3m", "property": "orbital make-up of the electronic states", "method": {"name": "r²SCAN+rVV10, with Löwdin's projections of the states", "program": "our DFT code", "known_error": "In our tests on 61 crystals, our DFT code and VASP agreed within 0.05 eV on a centre and 1 point on a share nine times in ten, but another choice of orbitals often changes a share by 10 to 60% of itself, and typically moves a centre by 0.1 eV, or by 0.3 for an early metal's d and 0.7 for a metal's p."}, "notes": ["Our DFT code projects the states on free atoms' orbitals, made orthogonal by Löwdin's method, and our own script averages over energy, so counts and shares are approximate.", "A shell's centre is the mean energy of the middle 80% of its filled states, over all its element's atoms, and its marks are the means around their 10% and 90% points. Its count includes its share of the bonds, so a formally empty shell has one too.", "Energies are from the valence-band top, and states are counted down to −17 eV. A shell may have gaps between its marks, so its centre is a mean and needn't be a level. Weight in a distant band can pull a mark far out, and the centre too.", "The shares of the highest filled and the lowest empty state are means over any states that are degenerate with them. Those within 0.3 eV can differ, since a flatter band nearby can outweigh that state.", "The rest of the states lies in shells that aren't named, such as most elements' outer s, or in no orbital, as between the atoms.", "These states are calculated without spin–orbit coupling, which would split Se 4p and Te 5p."], "caution": "The crystal's structure or ground state is in some doubt; see the notes after the results.", "values": {"filled_shells": {"As 4s": {"electrons_per_atom": 1.9, "centre_eV": -10.62, "lower_mark_eV": -14.5, "upper_mark_eV": -2.5}, "As 4p": {"electrons_per_atom": 2.8, "centre_eV": null, "lower_mark_eV": null, "upper_mark_eV": -2.3}, "Te 5s": {"electrons_per_atom": 1.8, "centre_eV": -11.1, "lower_mark_eV": -13.0, "upper_mark_eV": -6.4}, "Te 5p": {"electrons_per_atom": 4.2, "centre_eV": -2.74, "lower_mark_eV": -7.4, "upper_mark_eV": -0.7}, "Se 4p": {"electrons_per_atom": 4.2, "centre_eV": -3.04, "lower_mark_eV": -6.5, "upper_mark_eV": -0.8}}, "shares_within_0.3_eV_of_the_valence_band_top_percent": {"Se 4p": 58, "Te 5p": 22, "As 4s": 13, "As 4p": 5, "the rest": 2}, "shares_within_0.3_eV_of_the_conduction_band_bottom_percent": {"As 4p": 62, "Se 4p": 23, "Te 5p": 3, "As 4s": 1, "Te 5s": 1, "the rest": 9}, "shares_of_the_highest_filled_state_percent": {"Se 4p": 66, "Te 5p": 19, "As 4s": 12, "As 4p": 1, "the rest": 2}, "shares_of_the_lowest_empty_state_percent": {"As 4p": 75, "Se 4p": 12, "Te 5s": 2, "the rest": 12}}, "structure": {"cell": {"a": 3.872, "c": 28.462}, "sites": [["As", "6c", 0, 0, 0.4009], ["Te", "3a", 0, 0, 0], ["Se", "6c", 0, 0, 0.2161]], "relaxed_in": "r²SCAN+rVV10", "starting_structure": "a calculated one from the Alexandria database"}, "ground_state": {"method": "r²SCAN+rVV10", "program": "our DFT code", "energy_above_hull_meV_per_atom": 72, "magnetic_order": "none"}, "notes_on_the_results": {"notes": ["Part of As 4p lies far down, among the s bands, which pull its lower mark down to −10.6 eV, and can pull its centre too, which comes out at −4.52 eV, so neither is given as a value.", "The remaining notes are on the crystal's structure and ground state.", "Another structure of this formula, one built by analogy with a form of Sb₂TeSe₂, in space group R3m, lies 51 meV per atom below the crystal.", "In r²SCAN+rVV10, a gap as narrow as this crystal's is often half the real one, or less."]}, "run_times": {"this_property": ["Our DFT code, r²SCAN+rVV10 single point with density of states (5 atoms, 9×9×9 k-mesh, 17×17×17 k-mesh for the density of states): 10 s on 16 vCPUs (AMD EPYC)."]}}